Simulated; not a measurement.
{"formula": "Sr2Pd3Ge", "space_group": "R-3m", "property": "electric field gradients and quadrupole couplings", "method": {"name": "r²SCAN", "program": "our DFT code", "known_error": "In our tests on 74 crystals, 83 quadrupole couplings of various elements lay typically 10% from the measured ones, and within 25% four times in five, though small ones can be far off."}, "notes": ["The gradients are for atoms at rest. Vzz is the tensor's principal value of largest size. A coupling is the size of eQVzz/h, for the isotope's tabulated quadrupole moment Q (Stone, IAEA, INDC(NDS)-0833, 2021).", "The gradient at Pd is what is left of large parts that cancel. In our repeats of gradients over 0.3 × 10²¹ V/m² that passed our other checks, our DFT code's and VASP's sizes differed by over a quarter at 3 of 36 sites of Pd and 12 of 55 of Pt."], "caution": "Some of these results are doubtful; see the notes after them.", "structure": {"cell": {"a": 5.766, "c": 12.725}, "sites": [["Sr", "6c", 0, 0, 0.3727], ["Pd", "9d", 0.5, 0, 0.5], ["Ge", "3a", 0, 0, 0]], "relaxed_in": "r²SCAN", "starting_structure": "a calculated one from the Alexandria database"}, "values": {"sites": {"Sr": {"Vzz_1e21_V_per_m2": 2.32, "asymmetry": 0.0, "isotope": "87Sr", "quadrupole_coupling_size_MHz": 17.1, "highest_NQR_line_MHz": 2.85}, "Pd": {"Vzz_1e21_V_per_m2": -7.8, "asymmetry": 0.25, "isotope": "105Pd", "quadrupole_coupling_size_MHz": 124, "highest_NQR_line_MHz": 36.9}, "Ge": {"Vzz_1e21_V_per_m2": 3.72, "asymmetry": 0.0, "Vzz_axis": "along c", "isotope": "73Ge", "quadrupole_coupling_size_MHz": 17.6, "highest_NQR_line_MHz": 2.93}}}, "ground_state": {"method": "r²SCAN", "program": "our DFT code", "energy_above_hull_meV_per_atom": 38, "magnetic_order": "none"}, "notes_on_the_results": {"notes": ["By Löwdin's projections, Ge's p orbital along the axis of Vzz holds 0.96 electrons, and the two across it 1.04 each on average. These counts move charge from anions to cations, so they compare only between sites with like neighbours, and to about 0.03 electron. In our tests an imbalance of under 0.2 electron followed the gradient poorly.", "At Sr and Pd, a coarser mesh of k-points may change the gradient by up to a quarter, or by 0.04 × 10²¹ V/m² where it is small."]}, "run_times": {"this_property": ["Our DFT code, r²SCAN single point with electric field gradients (6 atoms, 15×15×15 k-mesh): 16 s on 16 vCPUs (AMD EPYC).", "Our DFT code, r²SCAN single point with electric field gradients (6 atoms, 12×12×12 k-mesh): 25 s on 4 vCPUs (AMD EPYC).", "Our DFT code, r²SCAN single point (6 atoms, 9×9×9 k-mesh): 20 s on 4 vCPUs (AMD EPYC).", "Together these used 7.3 vCPU-minutes."]}}